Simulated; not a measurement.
{"formula": "LuAlO3", "space_group": "R-3c", "property": "lattice thermal conductivity", "of": {"temperature_K": 300}, "method": {"name": "harmonic phonons by finite displacements in r²SCAN", "program": "Our DFT code for the forces and phonopy 4.13 for the interpolation, with our own scripts for the force constants and sums", "known_error": "In our tests of r²SCAN, 11 of 136 crystals with a measured structure had an imaginary mode, and in 7 crystals whose lowest mode was at 20i to 73i cm⁻¹, VASP's lay within 9 cm⁻¹ of it."}, "notes": ["The remaining notes are on the crystal's structure and ground state.", "The gap in r²SCAN is typically 20 to 30% too narrow, by our tests."], "caution": "Some of these results are doubtful; see the notes after them.", "structure": {"cell": {"a": 5.225, "c": 12.522}, "sites": [["Lu", "6a", 0, 0, 0.25], ["Al", "6b", 0, 0, 0], ["O", "18e", 0.4168, 0, 0.25]], "relaxed_in": "r²SCAN", "starting_structure": "a calculated one from the Open Quantum Materials Database"}, "values": {"conductivity_W_per_m_K": null}, "ground_state": {"method": "r²SCAN", "program": "our DFT code", "energy_above_hull_meV_per_atom": 63, "magnetic_order": "none"}, "notes_on_the_results": {"notes": ["No conductivity was calculated, since the Boltzmann equation needs every phonon to be real.", "There are imaginary modes at 2 of the 4 wavevectors that were calculated. The lowest calculated mode is 74i cm⁻¹ at Γ. It has 62% of its kinetic energy on O, 28% on Lu and 10% on Al, and moves the atoms mostly along c. O moves furthest. So the crystal would distort at 0 K, unless zero-point motion prevents it. Heat can make such a structure stable, which harmonic phonons can't show.", "The remaining notes are on the crystal's structure and ground state.", "Another structure of this formula, one from the Materials Project in space group Pnma, lies 55 meV per atom below the crystal."]}, "run_times": {"this_property": ["Our DFT code, r²SCAN single point, 30 runs: from 15 s (10 atoms, 128 k-points) to 69 s (20 atoms, 64 k-points) on 4 vCPUs (AMD EPYC), summing to 22 min.", "Our DFT code, r²SCAN DFPT permittivity and Born charges with their ground state (10 atoms, 108 k-points, further k-points of its own for the field's response): 21 s on 4 vCPUs (AMD EPYC).", "phonopy, phonon spectrum and thermal properties from given force constants (10 atoms): 3 s on 4 vCPUs (AMD EPYC).", "phonopy, phonon density of states from given force constants (10 atoms): 2 s on 4 vCPUs (AMD EPYC).", "Together these used 88 vCPU-minutes."]}}